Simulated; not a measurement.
{"material": "Ce(001) on TiN(110) (rock salt structure)", "family": "metal films on conducting carbides and nitrides", "design": {"metal": "Ce(001)", "substrate": "TiN(110)"}, "interface": "Ce(001) on TiN(110) (rock salt structure)", "metal_structure": "fcc", "model": "A clean film on a clean face, at 0 K. It is strained to a common cell with at least six of its atoms to a layer, and never to a smaller one or a multiple of that, even where the two lattices match, so it usually meets the face at many different sites. The work of adhesion is the work to part them, or twice the metal's surface energy if that is less. The contact angle follows from it by the Young–Dupré equation.", "method": "r²SCAN+rVV10 with PAW at 450 eV, in the DFT code. The learned potential PET-MAD searched for the face's reconstruction and the film's placing, and DFT relaxed the lowest that it found, with the ceramic's lower half held and the film's outer layers rigid. There is no dipole correction. Each material's crystal and surface energy, and an insulator's band edges, were calculated once beforehand, and aren't among this design's timed runs.", "check_against_measurements": {"summary": "The work of adhesion was compared with published wetting, mostly read at second hand (Samsonov 1980, Xiao 1996, Nicholas 1998, Frage 2002, and others). Nearly all is of liquid drops, whose works were divided by 0.78, the median ratio of the liquids' measured tensions to the calculated surface energies. Only six pairs on these crystals were scored, too few for a verdict. Changes between Ag, Cu, Co and Ni on TiN were 0.89 J/m² off, against 1.68 for predicting none. The one change of substrate was 2.7 J/m² off, against a single doubtful angle for Co on ZrN, so the least change is supported only for a change of metal. On TiN and TiC, Ag, Cu, Co and Sn came out 0.5 to 1.2 J/m² too high. Pairs that reacted in the laboratory or were disputed were left out, though some are allowed here, such as Co on TiC. The angle was not scored, and the height is unchecked. Those six are all on the rock salt structure. Two that were found later, Cu on Mo₂C and Ag on Ti₂SnC, were missed by 0.1 and 0.2 J/m². The second was calculated to wet fully, so its value is just twice silver's surface energy. The other structures are unchecked, as are films of Sb, Bi and compounds.", "properties": {"work of adhesion": {"bar": "missed, with an error in a change of 1.30 J/m² where at most 0.45 was allowed, on 4 independent changes where 8 were needed", "least_change_taken_as_resolved": "1.5 J/m²"}}}, "caution": "Some of these results are doubtful; see the notes after them.", "work_of_adhesion_J_per_m2": 2.92, "work_to_part_J_per_m2": 3.4, "work_to_part_before_sides_relax_J_per_m2": 4.21, "work_to_part_by_PET_MAD_J_per_m2": 3.48, "given_back_as_sides_relax_J_per_m2": {"film": 0.71, "ceramic": 0.11}, "contact_angle_degrees": 0, "metal_surface_energy_J_per_m2": 1.46, "ceramic_surface_energy_mean_of_both_faces_J_per_m2": 3.23, "first_layer_above_highest_ceramic_atom_angstrom": 2.11, "first_layer_to_nearest_ceramic_atom": {"Ce–Ti": {"least_angstrom": 3.05, "mean_angstrom": 3.2, "film_atoms": 6, "film_atoms_near_the_least": 6, "near_means_within_angstrom": 0.35}, "Ce–N": {"least_angstrom": 2.42, "mean_angstrom": 2.68, "film_atoms": 6, "film_atoms_near_the_least": 5, "near_means_within_angstrom": 0.35}}, "in_the_top_angstrom_of_a_cell_of_the_bare_face": "1 N and 1 Ti", "area_angstrom2": 63.1, "film_principal_strains": [0.0223, -0.0361], "angle_as_laid_between_film_shortest_in_plane_bond_and_face_shortest_repeat_degrees": 25.2, "k_mesh": [4, 3, 1], "structure_relaxed_by_PET_MAD": {"cell_angstrom": [[-5.975, 4.225, 0.0], [-2.988, -8.45, 0.0], [0.0, 0.0, 27.844]], "elements": ["Ti", "Ti", "Ti", "Ti", "Ti", "N", "N", "N", "N", "N", "Ti", "Ti", "Ti", "Ti", "Ti", "N", "N", "N", "N", "N", "Ti", "Ti", "Ti", "Ti", "Ti", "N", "N", "N", "N", "N", "Ti", "Ti", "Ti", "Ti", "Ti", "N", "N", "N", "N", "N", "Ti", "Ti", "Ti", "Ti", "Ti", "N", "N", "N", "N", "N", "Ti", "Ti", "Ti", "Ti", "Ti", "N", "N", "N", "N", "N", "Ce", "Ce", "Ce", "Ce", "Ce", "Ce", "Ce", "Ce", "Ce", "Ce", "Ce", "Ce", "Ce", "Ce", "Ce", "Ce", "Ce", "Ce", "Ce", "Ce", "Ce", "Ce", "Ce", "Ce"], "positions_angstrom": [[-4.482, -2.113, 5.639], [-4.482, 2.112, 5.639], [-1.494, -2.113, 5.639], [-4.482, -6.338, 5.639], [-7.469, -2.113, 5.639], [-4.482, -4.224, 5.5], [-4.482, 0.001, 5.5], [-1.494, -4.224, 5.5], [-1.494, 0.001, 5.5], [-7.469, -4.224, 5.5], [-5.976, -4.225, 6.86], [-5.976, -0.0, 6.86], [-2.988, -4.225, 6.86], [-2.988, -0.0, 6.86], [-0.001, -0.0, 6.86], [-5.975, -2.113, 6.949], [-5.975, 2.112, 6.949], [-2.988, -2.113, 6.949], [-2.988, 2.112, 6.949], [-2.988, -6.338, 6.949], [-4.482, -2.112, 8.447], [-4.482, 2.113, 8.447], [-1.494, -2.112, 8.447], [-4.482, -6.338, 8.447], [-7.469, -2.112, 8.447], [-4.482, -4.225, 8.447], [-4.482, -0.0, 8.447], [-1.494, -4.225, 8.447], [-1.494, 0.0, 8.447], [-7.469, -4.225, 8.447], [-5.982, -4.224, 9.943], [-5.973, 0.0, 9.941], [-2.99, -4.224, 9.94], [-2.985, 0.003, 9.96], [-0.007, -0.0, 9.96], [-5.975, -2.113, 9.962], [-5.973, 2.114, 9.966], [-2.986, -2.11, 9.962], [-2.988, 2.114, 9.966], [-2.992, -6.339, 9.964], [-4.478, -2.109, 11.504], [-4.481, 2.115, 11.518], [-1.497, -2.113, 11.511], [-4.49, -6.332, 11.52], [-7.481, -2.12, 11.505], [-4.49, -4.221, 11.425], [-4.464, -0.0, 11.44], [-7.467, -0.006, 11.417], [-1.496, -0.0, 11.462], [-7.488, -4.228, 11.448], [-5.992, -4.203, 12.825], [-5.969, -0.03, 12.797], [-2.985, -4.214, 12.793], [-2.976, -0.002, 12.87], [-5.999, 4.224, 12.875], [-5.984, -2.11, 13.0], [-5.974, 2.091, 12.99], [-2.995, -2.128, 13.002], [-5.981, -6.318, 13.004], [-2.982, -6.321, 12.99], [-7.485, -6.368, 14.945], [-13.481, -6.204, 14.939], [-10.383, -6.709, 14.915], [-10.522, -10.774, 14.951], [-13.435, -10.152, 14.932], [-10.719, -4.192, 15.994], [-8.735, -4.925, 17.803], [-13.107, -3.304, 17.47], [-11.876, -6.808, 17.31], [-9.62, -8.908, 17.572], [-14.792, -7.593, 17.158], [-12.913, -10.255, 17.703], [-9.322, -6.995, 20.034], [-13.803, -5.586, 20.034], [-12.309, -8.403, 20.034], [-10.816, -11.22, 20.034], [-15.297, -9.811, 20.034], [-10.816, -4.178, 20.034], [-8.575, -4.882, 22.344], [-13.056, -3.474, 22.344], [-11.562, -6.29, 22.344], [-10.069, -9.107, 22.344], [-14.55, -7.699, 22.344], [-13.056, -10.516, 22.344]]}, "structure_relaxed_by_DFT": {"cell_angstrom": [[-5.975, 4.225, 0.0], [-2.988, -8.45, 0.0], [0.0, 0.0, 27.844]], "elements": ["Ti", "Ti", "Ti", "Ti", "Ti", "N", "N", "N", "N", "N", "Ti", "Ti", "Ti", "Ti", "Ti", "N", "N", "N", "N", "N", "Ti", "Ti", "Ti", "Ti", "Ti", "N", "N", "N", "N", "N", "Ti", "Ti", "Ti", "Ti", "Ti", "N", "N", "N", "N", "N", "Ti", "Ti", "Ti", "Ti", "Ti", "N", "N", "N", "N", "N", "Ti", "Ti", "Ti", "Ti", "Ti", "N", "N", "N", "N", "N", "Ce", "Ce", "Ce", "Ce", "Ce", "Ce", "Ce", "Ce", "Ce", "Ce", "Ce", "Ce", "Ce", "Ce", "Ce", "Ce", "Ce", "Ce", "Ce", "Ce", "Ce", "Ce", "Ce", "Ce"], "positions_angstrom": [[-4.482, -2.113, 5.639], [-4.482, 2.112, 5.639], [-1.494, -2.113, 5.639], [-4.482, -6.338, 5.639], [-7.469, -2.113, 5.639], [-4.482, -4.224, 5.5], [-4.482, 0.001, 5.5], [-1.494, -4.224, 5.5], [-1.494, 0.001, 5.5], [-7.469, -4.224, 5.5], [-5.976, -4.225, 6.86], [-5.976, -0.0, 6.86], [-2.988, -4.225, 6.86], [-2.988, -0.0, 6.86], [-0.001, -0.0, 6.86], [-5.975, -2.113, 6.949], [-5.975, 2.112, 6.949], [-2.988, -2.113, 6.949], [-2.988, 2.112, 6.949], [-2.988, -6.338, 6.949], [-4.482, -2.112, 8.447], [-4.482, 2.113, 8.447], [-1.494, -2.112, 8.447], [-4.482, -6.338, 8.447], [-7.469, -2.112, 8.447], [-4.482, -4.225, 8.447], [-4.482, 0.0, 8.447], [-1.494, -4.225, 8.447], [-1.494, 0.0, 8.447], [-7.469, -4.225, 8.447], [-5.978, -4.226, 9.955], [-5.973, 0.004, 9.956], [-2.985, -4.22, 9.958], [-2.985, 0.003, 9.983], [-0.007, 0.001, 9.973], [-5.975, -2.111, 9.947], [-5.973, 2.116, 9.954], [-2.986, -2.106, 9.95], [-2.988, 2.113, 9.955], [-2.992, -6.338, 9.951], [-4.481, -2.098, 11.494], [-4.479, 2.116, 11.511], [-1.494, -2.11, 11.498], [-4.486, -6.328, 11.515], [-7.475, -2.116, 11.492], [-4.487, -4.213, 11.42], [-4.466, 0.007, 11.45], [-7.462, -0.002, 11.42], [-1.497, 0.008, 11.462], [-7.482, -4.224, 11.441], [-5.98, -4.217, 12.814], [-5.974, -0.011, 12.798], [-2.99, -4.198, 12.787], [-2.971, 0.004, 12.88], [-5.994, 4.232, 12.861], [-5.982, -2.105, 12.958], [-5.972, 2.105, 12.967], [-2.997, -2.123, 12.962], [-5.972, -6.308, 12.976], [-2.983, -6.319, 12.94], [-7.468, -6.292, 14.921], [-13.527, -6.204, 14.913], [-10.395, -6.658, 14.898], [-10.498, -10.746, 14.889], [-13.356, -10.091, 14.926], [-10.69, -4.183, 15.982], [-8.72, -4.925, 17.792], [-13.283, -3.229, 17.447], [-11.918, -6.824, 17.296], [-9.714, -8.913, 17.386], [-14.654, -7.821, 17.762], [-13.065, -10.238, 17.912], [-9.25, -6.922, 20.041], [-13.731, -5.513, 20.041], [-12.237, -8.33, 20.041], [-10.744, -11.147, 20.041], [-15.225, -9.738, 20.041], [-10.744, -4.105, 20.041], [-8.503, -4.809, 22.351], [-12.984, -3.401, 22.351], [-11.49, -6.218, 22.351], [-9.997, -9.034, 22.351], [-14.478, -7.626, 22.351], [-12.984, -10.443, 22.351]]}, "work_of_adhesion_is_capped": "The calculated work to part is larger than the metal's own work of cohesion, so the work of adhesion is the latter. The work to part is the interface's, and a margin of under about 0.1 J/m² doesn't settle which would break first.", "notes_on_the_results": {"warnings": ["The first layer's atoms have moved sideways against one another by 1.1 Å in rms, so that layer has turned or rearranged under the rest of the film, and the results are for that structure. In PET-MAD this placing takes 3.48 J/m² to part, against a median of 3.48 for all 16.", "Relaxed from where they part, the two sides would give 3.48 J/m². The work to part is less, since a side lies lower when it's relaxed as it was first made."]}, "run_times": ["search of a film's placings with PET-MAD (84 atoms): 90 s on 16 vCPUs (AMD EPYC).", "r²SCAN+rVV10 relaxation of a slab, 5 runs (24 to 84 atoms): 377 to 5,257 s each on 16 vCPUs (AMD EPYC, Intel Xeon).", "r²SCAN+rVV10 relaxation of a slab, 2 runs (60 atoms): 38 to 210 s each on 16 vCPUs (AMD EPYC)."]}